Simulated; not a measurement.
{"formula": "ZrPtAu", "space_group": "Cmcm", "property": "electric field gradients and quadrupole couplings", "method": {"name": "r²SCAN", "program": "dft", "known_error": "These runs use's own PAW data, which differ from the ground state's."}, "notes": ["The gradients are for atoms at rest. Vzz is the tensor's principal value of largest size. A coupling is the size of eQVzz/h, for the isotope's tabulated quadrupole moment Q (Stone, IAEA, INDC(NDS)-0833, 2021).", "Spin–orbit coupling is left out, which can move the gradients at and beside Pt and Au. In our tests it moved some heavy elements' by next to nothing, and Bi's in Bi₂Se₃ by over half.", "We haven't compared a gradient at Pt with measurement, so the known error doesn't cover it."], "caution": "Some of these results are doubtful; see the notes after them.", "values": {"sites": {"Zr": {"Vzz_1e21_V_per_m2": -0.15, "asymmetry": 0.43, "isotope": "91Zr", "quadrupole_coupling_size_MHz": 0.659, "highest_NQR_line_MHz": 0.191}, "Pt": {"Vzz_1e21_V_per_m2": -17.8, "asymmetry": 0.18}, "Au": {"Vzz_1e21_V_per_m2": -13.4, "asymmetry": 0.11, "Vzz_axis": "along b (along its bonds to Pt and Zr)", "isotope": "197Au", "quadrupole_coupling_size_MHz": 178, "highest_NQR_line_MHz": 89.0}}}, "structure": {"cell": {"a": 4.985, "b": 8.701, "c": 4.992}, "sites": [["Zr", "4c", 0, 0.2425, 0.25], ["Pt", "4c", 0, 0.9028, 0.25], ["Au", "4c", 0, 0.5762, 0.25]], "relaxed_in": "r²SCAN", "starting_structure": "a calculated one from the Alexandria database"}, "ground_state": {"method": "r²SCAN", "program": "dft", "energy_above_hull_meV_per_atom": 0, "magnetic_order": "none"}, "notes_on_the_results": {"notes": ["By Löwdin's projections in the DFT code, Au's d orbitals hold 9.59 electrons, and dxy + dx²−y² − (dxz + dyz)/2 − dz² is +0.04, with z along the axis of Vzz. These counts move charge from anions to cations, so they compare only between sites with like neighbours, and to about 0.03 electron. A positive imbalance makes Vzz more positive, but uneven p orbitals, which aren't counted, often outweigh it.", "The gradient at Pt is what is left of large parts that cancel.", "The gradient at Au is less sure than the known error says. Those of linear gold(I) were 11 to 38% too small, and those of square-planar gold(III) up to 1.9 mm/s off, most of all where the measured one is near zero.", "At Zr and Pt, a coarser mesh of k-points may change the gradient by up to a quarter, or by 0.04 × 10²¹ V/m² where it is small."]}, "run_times": {"this_property": ["r²SCAN single point with electric field gradients (6 atoms, 3,888 k-points): 76 s on 4 vCPUs (Intel Xeon).", "r²SCAN single point with electric field gradients on a coarser k-mesh as a check (6 atoms, 1,944 k-points): 29 s on 4 vCPUs (Intel Xeon).", "r²SCAN single point (6 atoms, 800 k-points): 27 s on 4 vCPUs (AMD EPYC).", "Together these used 8.8 vCPU-minutes."]}}